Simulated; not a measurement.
{"subject": "A step of wet etching: the In–As bond of In(OH)₂(H₂O)–AsH₂, attacked in water by HF, with 6 further water molecules", "context": "The cluster is a free molecule that stands for one site of InAs, with no lattice to hold it. A metal starts with at most four neighbours here, fewer than it has in many solids, and so may react far more easily than its film. Its levels include its uptake of water, which is taken to be fast, so they aren't like for like with a nonmetal's. It can take up only the case's own few waters, which it shares with any second metal, so it may still have too few. The etchant is met in dilute HF. Clusters and etchants are crossed systematically, so this needn't be a workable etch, and one step's rate isn't a film's etch rate.", "cluster_smiles": "[OH][In:1]([OH])(<-[OH2])[AsH2:2]", "etchant_smiles": "[FH:3]", "numbered_atoms": "1 is the centre, 2 leaves it, and 3 or an atom like it attacks. Protons on N, O, S and halogens are free to move, so the names are of the starting forms.", "total_charge": 0, "method": {"search": "A learned potential (OrbMol-v2), with a correction for the solvent that we fitted to DFT, searched at random for the complexes, intermediates and saddles, with protons passing directly or by way of the other molecules. It kept only paths on which the named etchant breaks the named bond, though a water may bind the centre too, and which leave the cluster's other bonds whole. So an attack by another of the molecules, on another bond or on a capping group may be faster. Most of that search ran on a quicker network that we taught to copy the potential, which then refined the lowest. A second search tried more of the waters on each metal, and other ways of sharing them and their protons, at the minima and saddles of the likelier paths, and a third did so again at those that then seemed to decide the barrier. DFT converged those that seemed clearly lower, and ωB97M-V chose among them. B3LYP-D4 binds each of a metal's ligands about 10 kJ/mol more weakly than ωB97M-V. That, and its liking for H₃O⁺, were then allowed for in choosing those forms, the paths and the side wells. All structures are closed shells, so no path by way of radicals, or of the solid's own electrons and holes, was searched.", "structures_and_vibrations": "B3LYP-D4 in PySCF, in a C-PCM continuum of water with SMD's radii (but at least 2 Å for metals), then converged the lowest candidates, followed each saddle downhill to both its ends by relaxations in short steps, and gave the vibrations, by differences of its forces. Its basis is def2-SVP on H to F, and def2-TZVP on heavier atoms without the main groups' f functions, with diffuse functions on N, chalcogens and halogens. Every structure, vibration and energy here is from DFT or beyond. ", "energies": "Final energies are single points by PySCF, in the def2-TZVPD basis with density fitting, in SMD's continuum of water at 25 °C, with SMD18's radii for Br and I and at least 2 Å for each metal. Elements past Kr have def2's scalar-relativistic core potentials, and there is no other relativity, no spin–orbit coupling and no counterpoise correction. The second continuum is C-PCM, with 1.2 times the van der Waals radii (1.32 Å for H, and at least 2.4 Å for metals) and no surface tensions. The values in a vacuum are on the same structures. There most ions with two or more negative charges don't bind their last electrons, which only the basis holds in. CCSD(T) is a composite estimate of its basis limit in a vacuum, with ωB97M-V's solvation energy added: Hartree–Fock in quadruple zeta, MP2's correlation extrapolated from triple and quadruple zeta (both by PySCF), and Psi4's DLPNO-CCSD(T) less its local MP2 in triple zeta, with its normal cut-offs, but for a tight one on pairs and looser ones on triples. The bases are jun-cc-pV(n+d)Z for H, B to F and Al to Cl, cc-pwCVnZ for the d block, and aug-cc-pwCVnZ less its highest diffuse shell for the heavier p block, with core potentials from Cu on. The d block's outer cores and the heavier p block's d shells are correlated, and other cores are frozen. On 14 small reactions of ours, the local approximation was 0.014 eV (0.6% of their mean size) from canonical CCSD(T) on average, and at most 0.04 eV (3%), and bound every complex a little too weakly.", "charges_and_bond_orders": "Charges, Wiberg's bond orders (both in intrinsic atomic orbitals) and frontier levels are ωB97M-V's in SMD. Atoms are numbered by their lines in that point's own structure, and angles are in degrees.", "free_energies": "A free energy adds to each method's energy the zero-point and thermal terms of a rigid rotor and harmonic oscillator, with Grimme's free-rotor entropy for soft modes, at 1 mol/L. Each state is the lowest arrangement that was found for it, with no symmetry number or entropy of conformers, so values are for one bond. Changes of conformer and of hydrogen bonds, the moves of protons away from an intermediate's centre or within the reactants' and products' complexes, and a metal's uptake of water are all taken to be fast.", "barriers_and_rates": "The barrier is the largest rise in free energy along the path, from the separate reactants, their complex, or any intermediate that is reached before that rise's top. B3LYP-D4, with estimated thermal terms, judges which minima off the path are so reached. But where such a minimum seemed deep enough to raise the barrier, and its way in lay within about 30 kJ/mol of that top, ωB97M-V at 25 °C settles it for all methods. Every method's barrier is along the path that is lowest by ωB97M-V, which needn't be its own lowest. Rates are Eyring's, with no tunnelling or recrossing. The continuum is that of pure water at 25 °C at every temperature, which is a rough stand-in for a hot or concentrated bath, and its own entropy is counted in the energy. Bringing molecules together costs a gas's entropy here, so a barrier from the separate reactants probably grows too fast with temperature, by roughly 15 kJ/mol in 100 K, and these rates give no reliable activation energy."}, "known_errors": "These calculations missed their check against measurements, in every method. On 31 measured rates of molecules in water, ωB97M-V's barriers are 13 kJ/mol (17%) off on average, which is over a hundredfold in rate. It orders 49 of 53 clearly different pairs of molecules' rates rightly, but its differences are about as far off as the measured ones are large. Against 19 etch rates of Si, Ge and their compounds, each taken as one site's barrier, it's 27 kJ/mol (30%) off, and orders only 16 of 21 clear pairs rightly, so it doesn't predict selectivities. Its 22 activation energies are 30 kJ/mol (51%) too low on average. No molecule tested an oxidation, fluoride's attack on Si, or any bond of Si or Ge but Si–O, and nothing tested HfO₂, ZrO₂, a low-k film or any III–V compound but AlN. For metals, ωB97M-V's barriers are 15 kJ/mol (29%) too low on average for eight exchanges on dissolved Al and Ga. Against nine etch rates of metals' oxides they are 44 (54%) too low, and order only 8 of 14 clear pairs rightly. In our own tests, three new searches in place of the one, with an earlier and less thorough way of following them up, moved 102 barriers by 4 kJ/mol (6%) on average, 13 of them by over 10, and by at most 26. Converging and vibrating the structures again in a triple-zeta basis on every atom moved 21 smaller cases' barriers by 1.2 kJ/mol (1.4%) on average, and by at most 4. The forces leave out the grid's response. Adding it, on a finer grid, moved 34 structures' free energies by 0.3 kJ/mol on average (0.4% of a typical barrier), and by at most 3.", "separate_reactants": {"about": "The zero of every level is the cluster alone at 1 mol/L, and the etchant together with its waters at 1 mol/L, each in the continuum. Its metal has taken up no more water there, so the other levels include any that it then binds.", "cluster": {"centre": "In2", "centre's_charge": 1.33, "centre's_neighbours": [{"atoms": "In2–As5", "group": "AsH₂, which leaves", "length_ang": 2.59, "bond_order": 0.94, "charge": -0.16}, {"atoms": "In2–O1", "group": "OH", "length_ang": 2.078, "bond_order": 0.55, "charge": -1.02, "hydrogen_bonds_accepted": 0, "angle_from_the_leaving_atom": 128}, {"atoms": "In2–O3", "group": "OH₂", "length_ang": 2.346, "bond_order": 0.23, "charge": -0.73, "hydrogen_bonds_accepted": 0, "angle_from_the_leaving_atom": 106}, {"atoms": "In2–O4", "group": "OH", "length_ang": 2.08, "bond_order": 0.55, "charge": -1.02, "hydrogen_bonds_accepted": 0, "angle_from_the_leaving_atom": 128}], "highest_filled_eV": -8.872, "lowest_empty_eV": 0.272}, "etchant_with_its_waters": {"molecules": "HF + 6 H₂O", "highest_filled_eV": -11.589}}, "mechanism": "binding first: the metal takes a new group, beside its waters or in place of one, and the bond breaks afterwards", "lowest_path_found": [{"point": "the reactants' complex", "molecules": "AsInH₉O₄⁺ + F⁻ + 5 H₂O", "free_energy_at_25_C_kJ_per_mol": {"ωB97M-V": -39.8, "PBE0-D3(BJ)": -36.5, "r²SCAN-D4": -47.0, "LC-ωPBE-D3(BJ)": -34.8, "ωB97M-V in C-PCM": -46.7}, "energy_without_thermal_terms_by_ωB97M-V_kJ_per_mol": -122.0, "centre": "In2", "centre's_charge": 1.3, "centre's_neighbours": [{"atoms": "In2–As5", "group": "AsH₂, which leaves", "length_ang": 2.588, "bond_order": 0.96, "charge": -0.15}, {"atoms": "In2–O1", "group": "OH₂", "length_ang": 2.215, "bond_order": 0.33, "charge": -0.75, "hydrogen_bonds_accepted": 0, "angle_from_the_leaving_atom": 120}, {"atoms": "In2–O3", "group": "OH", "length_ang": 2.085, "bond_order": 0.52, "charge": -0.95, "hydrogen_bonds_accepted": 1, "angle_from_the_leaving_atom": 137}, {"atoms": "In2–O4", "group": "OH₂", "length_ang": 2.349, "bond_order": 0.25, "charge": -0.75, "hydrogen_bonds_accepted": 0, "angle_from_the_leaving_atom": 97}, {"atoms": "In2–O11", "group": "OH₂", "length_ang": 2.363, "bond_order": 0.24, "charge": -0.75, "hydrogen_bonds_accepted": 0, "angle_from_the_leaving_atom": 98}]}, {"point": "saddle 1", "what": "Between the two ends of its descents, H15 moves from F6 to As5.", "unstable_mode_per_cm": "467i", "that_mode_mostly_changes": ["F6–H15", "As5–H15"], "free_energy_at_25_C_kJ_per_mol": {"ωB97M-V": 51.7, "PBE0-D3(BJ)": 48.1, "r²SCAN-D4": 38.0, "LC-ωPBE-D3(BJ)": 37.6, "ωB97M-V in C-PCM": 57.5}, "energy_without_thermal_terms_by_ωB97M-V_kJ_per_mol": -19.8, "centre": "In2", "centre's_charge": 1.4, "centre's_neighbours": [{"atoms": "In2–As5", "group": "AsH₃, which leaves", "length_ang": 2.605, "bond_order": 0.72, "charge": 0.11}, {"atoms": "In2–O1", "group": "OH₂", "length_ang": 2.348, "bond_order": 0.24, "charge": -0.75, "hydrogen_bonds_accepted": 0, "angle_from_the_leaving_atom": 89}, {"atoms": "In2–O3", "group": "OH₂", "length_ang": 2.317, "bond_order": 0.26, "charge": -0.76, "hydrogen_bonds_accepted": 0, "angle_from_the_leaving_atom": 95}, {"atoms": "In2–O4", "group": "OH", "length_ang": 2.09, "bond_order": 0.53, "charge": -0.95, "hydrogen_bonds_accepted": 1, "angle_from_the_leaving_atom": 117}, {"atoms": "In2–O9", "group": "OH", "length_ang": 2.085, "bond_order": 0.52, "charge": -0.93, "hydrogen_bonds_accepted": 1, "angle_from_the_leaving_atom": 131}], "other_changing_bonds": [{"atoms": "As5–H15", "length_ang": 1.635, "bond_order": 0.71}, {"atoms": "F6–H15", "length_ang": 1.35, "bond_order": 0.23}]}, {"point": "intermediate 1", "what": "an intermediate with the bond whole, and no new group other than water on the metal", "molecules": "AsInH₁₁O₅⁺ + F⁻ + 4 H₂O", "free_energy_at_25_C_kJ_per_mol": {"ωB97M-V": 13.2, "PBE0-D3(BJ)": 25.2, "r²SCAN-D4": 5.0, "LC-ωPBE-D3(BJ)": 4.3, "ωB97M-V in C-PCM": 21.2}, "energy_without_thermal_terms_by_ωB97M-V_kJ_per_mol": -59.8, "centre": "In2", "centre's_charge": 1.45, "centre's_neighbours": [{"atoms": "In2–As5", "group": "AsH₃, which leaves", "length_ang": 2.773, "bond_order": 0.49, "charge": 0.29}, {"atoms": "In2–O1", "group": "OH", "length_ang": 2.107, "bond_order": 0.49, "charge": -0.95, "hydrogen_bonds_accepted": 1, "angle_from_the_leaving_atom": 177}, {"atoms": "In2–O3", "group": "OH₂", "length_ang": 2.27, "bond_order": 0.29, "charge": -0.76, "hydrogen_bonds_accepted": 0, "angle_from_the_leaving_atom": 89}, {"atoms": "In2–O4", "group": "OH₂", "length_ang": 2.282, "bond_order": 0.28, "charge": -0.74, "hydrogen_bonds_accepted": 0, "angle_from_the_leaving_atom": 88}, {"atoms": "In2–O11", "group": "OH", "length_ang": 2.128, "bond_order": 0.48, "charge": -0.96, "hydrogen_bonds_accepted": 1, "angle_from_the_leaving_atom": 90}, {"atoms": "In2–O12", "group": "OH₂", "length_ang": 2.273, "bond_order": 0.29, "charge": -0.75, "hydrogen_bonds_accepted": 0, "angle_from_the_leaving_atom": 82}]}, {"point": "saddle 2", "what": "Between the two ends of its descents, In2–F6 forms.", "unstable_mode_per_cm": "89i", "that_mode_mostly_changes": ["In2–F6"], "free_energy_at_25_C_kJ_per_mol": {"ωB97M-V": 29.8, "PBE0-D3(BJ)": 37.1, "r²SCAN-D4": 24.5, "LC-ωPBE-D3(BJ)": 16.8, "ωB97M-V in C-PCM": 41.6}, "energy_without_thermal_terms_by_ωB97M-V_kJ_per_mol": -41.2, "centre": "In2", "centre's_charge": 1.43, "centre's_neighbours": [{"atoms": "In2–As5", "group": "AsH₃, which leaves", "length_ang": 2.65, "bond_order": 0.62, "charge": 0.35}, {"atoms": "In2–O1", "group": "OH", "length_ang": 2.071, "bond_order": 0.54, "charge": -0.94, "hydrogen_bonds_accepted": 1, "angle_from_the_leaving_atom": 135}, {"atoms": "In2–O3", "group": "OH₂", "length_ang": 2.276, "bond_order": 0.29, "charge": -0.77, "hydrogen_bonds_accepted": 0, "angle_from_the_leaving_atom": 87}, {"atoms": "In2–O4", "group": "OH₂", "length_ang": 2.349, "bond_order": 0.24, "charge": -0.75, "hydrogen_bonds_accepted": 0, "angle_from_the_leaving_atom": 85}, {"atoms": "In2–F6", "group": "F", "length_ang": 2.953, "bond_order": 0.07, "charge": -0.7, "hydrogen_bonds_accepted": 3, "angle_from_the_leaving_atom": 72}, {"atoms": "In2–O11", "group": "OH", "length_ang": 2.077, "bond_order": 0.54, "charge": -0.93, "hydrogen_bonds_accepted": 1, "angle_from_the_leaving_atom": 116}], "other_imaginary_modes_counted_as_real_per_cm": ["22i"]}, {"point": "intermediate 2", "what": "an intermediate with the bond whole, and a new group other than water on the metal", "molecules": "AsInH₉O₄F + 5 H₂O", "free_energy_at_25_C_kJ_per_mol": {"ωB97M-V": -3.1, "PBE0-D3(BJ)": 11.7, "r²SCAN-D4": -10.4, "LC-ωPBE-D3(BJ)": -8.9, "ωB97M-V in C-PCM": -4.3}, "energy_without_thermal_terms_by_ωB97M-V_kJ_per_mol": -79.3, "centre": "In2", "centre's_charge": 1.46, "centre's_neighbours": [{"atoms": "In2–As5", "group": "AsH₃, which leaves", "length_ang": 2.793, "bond_order": 0.48, "charge": 0.29}, {"atoms": "In2–O1", "group": "OH₂", "length_ang": 2.296, "bond_order": 0.27, "charge": -0.76, "hydrogen_bonds_accepted": 0, "angle_from_the_leaving_atom": 93}, {"atoms": "In2–O3", "group": "OH₂", "length_ang": 2.277, "bond_order": 0.28, "charge": -0.75, "hydrogen_bonds_accepted": 0, "angle_from_the_leaving_atom": 175}, {"atoms": "In2–O4", "group": "OH", "length_ang": 2.132, "bond_order": 0.45, "charge": -0.89, "hydrogen_bonds_accepted": 2, "angle_from_the_leaving_atom": 90}, {"atoms": "In2–F6", "group": "F", "length_ang": 2.126, "bond_order": 0.38, "charge": -0.7, "hydrogen_bonds_accepted": 1, "angle_from_the_leaving_atom": 95}, {"atoms": "In2–O11", "group": "OH", "length_ang": 2.137, "bond_order": 0.44, "charge": -0.89, "hydrogen_bonds_accepted": 2, "angle_from_the_leaving_atom": 91}]}, {"point": "saddle 3", "what": "Between the two ends of its descents, In2–As5 breaks.", "unstable_mode_per_cm": "92i", "that_mode_mostly_changes": ["In2–As5"], "free_energy_at_25_C_kJ_per_mol": {"ωB97M-V": 8.2, "PBE0-D3(BJ)": 27.8, "r²SCAN-D4": 5.7, "LC-ωPBE-D3(BJ)": 8.8, "ωB97M-V in C-PCM": 6.4}, "energy_without_thermal_terms_by_ωB97M-V_kJ_per_mol": -60.4, "centre": "In2", "centre's_charge": 1.58, "centre's_neighbours": [{"atoms": "In2–As5", "group": "AsH₃, which leaves", "length_ang": 3.696, "bond_order": 0.1, "charge": 0.13}, {"atoms": "In2–O1", "group": "OH₂", "length_ang": 2.266, "bond_order": 0.29, "charge": -0.76, "hydrogen_bonds_accepted": 0, "angle_from_the_leaving_atom": 83}, {"atoms": "In2–O3", "group": "OH₂", "length_ang": 2.21, "bond_order": 0.33, "charge": -0.75, "hydrogen_bonds_accepted": 0, "angle_from_the_leaving_atom": 168}, {"atoms": "In2–O4", "group": "OH", "length_ang": 2.08, "bond_order": 0.52, "charge": -0.88, "hydrogen_bonds_accepted": 2, "angle_from_the_leaving_atom": 71}, {"atoms": "In2–F6", "group": "F", "length_ang": 2.113, "bond_order": 0.39, "charge": -0.7, "hydrogen_bonds_accepted": 1, "angle_from_the_leaving_atom": 101}, {"atoms": "In2–O11", "group": "OH", "length_ang": 2.085, "bond_order": 0.52, "charge": -0.89, "hydrogen_bonds_accepted": 2, "angle_from_the_leaving_atom": 80}], "other_imaginary_modes_counted_as_real_per_cm": ["44i"]}, {"point": "the products' complex", "molecules": "InH₈O₅F + AsH₃ + 4 H₂O", "free_energy_at_25_C_kJ_per_mol": {"ωB97M-V": -12.1, "PBE0-D3(BJ)": 12.8, "r²SCAN-D4": -14.6, "LC-ωPBE-D3(BJ)": -8.1, "ωB97M-V in C-PCM": -19.6}, "energy_without_thermal_terms_by_ωB97M-V_kJ_per_mol": -81.3, "centre": "In2", "centre's_charge": 1.57, "centre's_neighbours": [{"atoms": "In2–As5", "group": "AsH₃, which leaves", "length_ang": 4.57, "bond_order": 0, "charge": 0.13}, {"atoms": "In2–O1", "group": "OH₂", "length_ang": 2.318, "bond_order": 0.26, "charge": -0.75, "hydrogen_bonds_accepted": 0}, {"atoms": "In2–O3", "group": "OH₂", "length_ang": 2.267, "bond_order": 0.28, "charge": -0.74, "hydrogen_bonds_accepted": 0}, {"atoms": "In2–O4", "group": "OH", "length_ang": 2.094, "bond_order": 0.51, "charge": -0.94, "hydrogen_bonds_accepted": 1}, {"atoms": "In2–F6", "group": "F", "length_ang": 2.118, "bond_order": 0.38, "charge": -0.69, "hydrogen_bonds_accepted": 1}, {"atoms": "In2–O8", "group": "OH₂", "length_ang": 2.307, "bond_order": 0.26, "charge": -0.75, "hydrogen_bonds_accepted": 0}, {"atoms": "In2–O11", "group": "OH", "length_ang": 2.126, "bond_order": 0.45, "charge": -0.9, "hydrogen_bonds_accepted": 2}], "imaginary_modes_counted_as_real_per_cm": ["17i"]}], "barrier": {"at_25_C_kJ_per_mol": {"ωB97M-V": 92.3, "PBE0-D3(BJ)": 84.7, "r²SCAN-D4": 84.9, "LC-ωPBE-D3(BJ)": 72.8, "ωB97M-V in C-PCM": 114.5}, "range_over_the_methods_kJ_per_mol": 41.7, "that_range_as_percent_of_ωB97M-V's_barrier": 45, "by_ωB97M-V_it_runs": "from intermediate 4, a side well that is reached more easily than that top, to saddle 1", "its_parts_by_ωB97M-V_kJ_per_mol": {"energy_in_a_vacuum": 133.5, "the_continuum": -31.2, "zero_point_energy": -13.8, "thermal_enthalpy": -2.7, "minus_T_times_entropy": 6.6}, "the_same_rise_by_the_structures'_B3LYP-D4_kJ_per_mol": 90.1}, "rates": [{"celsius": 25, "barrier_by_ωB97M-V_kJ_per_mol": 92.3, "log10_of_the_rate_per_second_with_1_mol_per_L_of_etchant": {"ωB97M-V": -3.4, "PBE0-D3(BJ)": -2.0, "r²SCAN-D4": -2.1, "LC-ωPBE-D3(BJ)": 0.0, "ωB97M-V in C-PCM": -7.3}}, {"celsius": 80, "barrier_by_ωB97M-V_kJ_per_mol": 93.2, "log10_of_the_rate_per_second_with_1_mol_per_L_of_etchant": {"ωB97M-V": -0.9, "PBE0-D3(BJ)": 0.2, "r²SCAN-D4": 0.2, "LC-ωPBE-D3(BJ)": 2.0, "ωB97M-V in C-PCM": -4.2}}], "another_path": {"mechanism": "binding first: the metal takes a new group, beside its waters or in place of one, and the bond breaks afterwards", "points": ["the reactants' complex", {"point": "held point 1", "what": "No lower saddle was found for this part, in which In2–F6 forms. In its place this is the structure relaxed with In2–F6 held apart, from which DFT falls to the bonded side when it's let go.", "force_left_on_that_bond_eV_per_ang": 0.03, "free_energy_at_25_C_kJ_per_mol": {"ωB97M-V": 18.0, "PBE0-D3(BJ)": 17.3, "r²SCAN-D4": 18.0, "LC-ωPBE-D3(BJ)": 16.8, "ωB97M-V in C-PCM": 24.9}, "energy_without_thermal_terms_by_ωB97M-V_kJ_per_mol": -39.4, "centre": "In2", "centre's_charge": 1.26, "centre's_neighbours": [{"atoms": "In2–As5", "group": "AsH₂, which leaves", "length_ang": 2.589, "bond_order": 0.96, "charge": -0.13}, {"atoms": "In2–O1", "group": "OH", "length_ang": 2.082, "bond_order": 0.54, "charge": -0.94, "hydrogen_bonds_accepted": 1, "angle_from_the_leaving_atom": 129}, {"atoms": "In2–O3", "group": "OH", "length_ang": 2.089, "bond_order": 0.53, "charge": -0.94, "hydrogen_bonds_accepted": 1, "angle_from_the_leaving_atom": 125}, {"atoms": "In2–O4", "group": "OH₂", "length_ang": 2.296, "bond_order": 0.26, "charge": -0.72, "hydrogen_bonds_accepted": 1, "angle_from_the_leaving_atom": 104}, {"atoms": "In2–F6", "group": "FH", "length_ang": 3.589, "bond_order": 0.04, "charge": -0.57, "hydrogen_bonds_accepted": 0, "angle_from_the_leaving_atom": 88}], "other_imaginary_modes_counted_as_real_per_cm": ["6i"]}, {"point": "intermediate 3", "what": "an intermediate with the bond whole, and a new group other than water on the metal", "molecules": "AsInH₇O₃F + 6 H₂O", "free_energy_at_25_C_kJ_per_mol": {"ωB97M-V": -8.2, "PBE0-D3(BJ)": -11.3, "r²SCAN-D4": -19.8, "LC-ωPBE-D3(BJ)": -7.7, "ωB97M-V in C-PCM": -23.7}, "energy_without_thermal_terms_by_ωB97M-V_kJ_per_mol": -76.6, "centre": "In2", "centre's_charge": 1.27, "centre's_neighbours": [{"atoms": "In2–As5", "group": "AsH₂, which leaves", "length_ang": 2.591, "bond_order": 0.95, "charge": -0.17}, {"atoms": "In2–O1", "group": "OH₂", "length_ang": 2.286, "bond_order": 0.28, "charge": -0.77, "hydrogen_bonds_accepted": 0, "angle_from_the_leaving_atom": 100}, {"atoms": "In2–O3", "group": "OH", "length_ang": 2.101, "bond_order": 0.5, "charge": -0.93, "hydrogen_bonds_accepted": 1, "angle_from_the_leaving_atom": 132}, {"atoms": "In2–O4", "group": "OH", "length_ang": 2.12, "bond_order": 0.46, "charge": -0.89, "hydrogen_bonds_accepted": 2, "angle_from_the_leaving_atom": 122}, {"atoms": "In2–F6", "group": "FH", "length_ang": 2.543, "bond_order": 0.15, "charge": -0.55, "hydrogen_bonds_accepted": 0, "angle_from_the_leaving_atom": 92}], "imaginary_modes_counted_as_real_per_cm": ["12i"]}, {"point": "saddle 4", "what": "Between the two ends of its descents, H19 moves from O10 to O12, H27 moves from F6 to O10 and H30 moves from O12 to As5.", "unstable_mode_per_cm": "1079i", "that_mode_mostly_changes": ["O12–H30", "As5–H30"], "free_energy_at_25_C_kJ_per_mol": {"ωB97M-V": 51.8, "PBE0-D3(BJ)": 46.1, "r²SCAN-D4": 33.5, "LC-ωPBE-D3(BJ)": 38.6, "ωB97M-V in C-PCM": 54.9}, "energy_without_thermal_terms_by_ωB97M-V_kJ_per_mol": -10.5, "centre": "In2", "centre's_charge": 1.39, "centre's_neighbours": [{"atoms": "In2–As5", "group": "AsH₃, which leaves", "length_ang": 2.605, "bond_order": 0.75, "charge": 0.05}, {"atoms": "In2–O1", "group": "OH", "length_ang": 2.093, "bond_order": 0.52, "charge": -0.94, "hydrogen_bonds_accepted": 1, "angle_from_the_leaving_atom": 126}, {"atoms": "In2–O3", "group": "OH₂", "length_ang": 2.358, "bond_order": 0.24, "charge": -0.77, "hydrogen_bonds_accepted": 0, "angle_from_the_leaving_atom": 94}, {"atoms": "In2–O4", "group": "OH", "length_ang": 2.116, "bond_order": 0.47, "charge": -0.91, "hydrogen_bonds_accepted": 2, "angle_from_the_leaving_atom": 120}, {"atoms": "In2–F6", "group": "F", "length_ang": 2.169, "bond_order": 0.33, "charge": -0.69, "hydrogen_bonds_accepted": 1, "angle_from_the_leaving_atom": 96}], "other_changing_bonds": [{"atoms": "As5–H30", "length_ang": 1.718, "bond_order": 0.59}, {"atoms": "O12–H30", "length_ang": 1.312, "bond_order": 0.33}]}, "intermediate 2", "saddle 3", "the products' complex"], "barrier_at_25_C_kJ_per_mol": {"ωB97M-V": 92.4, "PBE0-D3(BJ)": 82.6, "r²SCAN-D4": 80.4, "LC-ωPBE-D3(BJ)": 73.8, "ωB97M-V in C-PCM": 111.9}}, "other_minima": [{"point": "intermediate 4", "what": "an intermediate with the bond whole, and a new group other than water on the metal", "molecules": "AsInH₇O₃F + 6 H₂O", "free_energy_at_25_C_kJ_per_mol": {"ωB97M-V": -40.6, "PBE0-D3(BJ)": -36.2, "r²SCAN-D4": -46.7, "LC-ωPBE-D3(BJ)": -35.2, "ωB97M-V in C-PCM": -57.0}, "energy_without_thermal_terms_by_ωB97M-V_kJ_per_mol": -122.1, "centre": "In2", "centre's_charge": 1.3, "centre's_neighbours": [{"atoms": "In2–As5", "group": "AsH₂, which leaves", "length_ang": 2.592, "bond_order": 0.95, "charge": -0.16}, {"atoms": "In2–O1", "group": "OH₂", "length_ang": 2.427, "bond_order": 0.22, "charge": -0.77, "hydrogen_bonds_accepted": 0, "angle_from_the_leaving_atom": 92}, {"atoms": "In2–O3", "group": "OH", "length_ang": 2.121, "bond_order": 0.45, "charge": -0.89, "hydrogen_bonds_accepted": 2, "angle_from_the_leaving_atom": 135}, {"atoms": "In2–O4", "group": "OH₂", "length_ang": 2.208, "bond_order": 0.34, "charge": -0.76, "hydrogen_bonds_accepted": 0, "angle_from_the_leaving_atom": 118}, {"atoms": "In2–F6", "group": "F", "length_ang": 2.158, "bond_order": 0.34, "charge": -0.69, "hydrogen_bonds_accepted": 1, "angle_from_the_leaving_atom": 104}]}], "net_reaction": {"about": "That bond's reaction with the neutral reagent, between separate molecules in the continuum with no explicit water, each at 1 mol/L but for water, which is pure. Against eight measured equilibria, ωB97M-V's net reactions are 28 kJ/mol (109%) too favourable for the four in which HF replaces a borate's OH, and 6 (47%) off on average for the rest. Against the NBS tables (Wagman et al., J. Phys. Chem. Ref. Data 11, Suppl. 2, 1982), ωB97M-V in SMD hydrates a lone HF 14 kJ/mol (43%) too weakly, and a water 4 kJ/mol (16%) too strongly, which by itself makes the side with HF too high.", "smiles": "F + [OH][In]([OH])(<-[OH2])[AsH2] >> [AsH3] + [OH][In]([OH])(<-[OH2])[F]", "free_energy_at_25_C_kJ_per_mol": {"ωB97M-V": -2.2, "PBE0-D3(BJ)": 9.6, "r²SCAN-D4": -1.9, "LC-ωPBE-D3(BJ)": -8.7, "CCSD(T)": 0.4, "ωB97M-V in C-PCM": 1.5}, "energy_without_thermal_terms_by_ωB97M-V_kJ_per_mol": 9.4}, "other_saddles_or_held_points": {"about": "These are the structures' own B3LYP-D4 energies, with no thermal terms, above the reactants' complex. None is on the paths above.", "list": [{"between": ["the reactants' complex", "intermediate 4"], "is_a_saddle": true, "energy_kJ_per_mol": 25.5, "changing_bonds_ang": ["In–F 2.59"]}, {"between": ["intermediate 4", "intermediate 2"], "is_a_saddle": true, "energy_kJ_per_mol": 107.1, "changing_bonds_ang": ["As–H 1.69", "O–H 1.36"]}]}, "starts_in_the_search": 9133, "series": ["In(OH)₂(H₂O) bound to an element of group V, in which what changes is the group that leaves", "M(OH)₂(H₂O)–AsH₂, in which what changes is the element M", "In(OH)₂(H₂O)–AsH₂ with each etchant"], "structures_ang": {"the separate cluster": ["O -0.539 2.284 -0.703", "In -0.107 0.570 0.389", "O -0.529 -0.839 -1.438", "O -1.982 0.349 1.265", "As 2.180 -0.184 1.342", "H 0.273 2.638 -1.095", "H -0.407 -1.780 -1.226", "H -1.444 -0.767 -1.762", "H -1.946 -0.334 1.951", "H 2.767 -0.292 -0.064", "H 1.734 -1.646 1.341"], "the reactants' complex": ["O -1.038 0.028 0.164", "In -0.352 -1.882 -0.725", "O 1.616 -1.491 -1.295", "O 0.507 -2.325 1.416", "As -1.971 -3.898 -0.827", "F 0.143 2.178 -0.596", "O -0.345 3.306 1.716", "O 0.056 1.560 -3.115", "O 2.400 0.791 -0.112", "O -0.694 0.826 2.751", "O -0.977 -0.876 -2.770", "O 1.844 -0.237 2.358", "H -0.585 0.854 -0.190", "H 1.663 -1.397 -2.259", "H 1.082 -1.586 1.783", "H 1.063 -3.121 1.412", "H -2.634 -3.482 0.485", "H -2.978 -3.113 -1.665", "H -1.300 0.757 3.503", "H -0.989 0.127 1.147", "H -1.129 3.870 1.637", "H 0.134 1.867 -2.170", "H 0.967 1.496 -3.440", "H 1.633 1.386 -0.279", "H 2.149 -0.049 -0.590", "H -0.175 2.961 0.799", "H -0.656 1.787 2.502", "H -1.939 -0.789 -2.857", "H -0.600 0.039 -2.923", "H 1.014 0.211 2.635", "H 2.092 0.202 1.502"], "saddle 1": ["O -0.716 -0.162 2.685", "In -1.161 0.408 0.451", "O -1.274 1.228 -1.714", "O -3.205 0.791 0.654", "As -0.474 -2.008 -0.242", "F 2.355 -2.543 0.491", "O 2.811 -0.297 -0.960", "O 1.862 -0.871 2.576", "O -0.015 2.089 0.907", "O -3.885 0.370 -1.911", "O 0.898 0.131 -2.860", "O 2.493 1.426 1.187", "H 0.232 -0.495 2.696", "H -2.130 0.902 -2.079", "H 1.065 -2.437 0.108", "H -3.598 0.190 1.305", "H -1.446 -2.938 0.430", "H -0.815 -2.233 -1.687", "H -0.527 0.819 -2.230", "H 2.698 -1.149 -0.480", "H 2.762 0.383 -0.249", "H 2.043 -1.541 1.874", "H 2.196 -0.030 2.185", "H -0.090 2.719 0.174", "H 3.032 2.186 1.449", "H -3.782 0.521 -0.929", "H -4.529 1.030 -2.208", "H -1.260 -0.913 2.973", "H 1.332 0.686 -3.524", "H 1.587 -0.022 -2.159", "H 1.543 1.760 1.085"], "intermediate 1": ["O 1.684 0.010 -0.476", "In -0.401 -0.173 -0.723", "O -0.417 -1.956 0.682", "O -0.543 1.855 -1.761", "As -3.163 -0.359 -0.893", "F 0.720 2.777 1.864", "O 0.585 -3.611 -1.233", "O 1.038 3.588 -0.555", "O 2.399 0.710 1.967", "O 0.904 -1.321 2.921", "O -0.199 -1.384 -2.461", "O -0.906 1.021 1.143", "H 2.032 0.634 -1.130", "H -0.006 -2.702 0.177", "H 0.088 2.526 -1.349", "H 0.971 3.307 0.406", "H -3.895 -0.954 0.281", "H -3.954 0.909 -1.077", "H 1.496 -0.566 2.645", "H 1.966 3.455 -0.799", "H 0.283 -2.847 -1.813", "H -3.740 -1.191 -2.007", "H -0.299 1.794 -2.698", "H 1.854 1.528 2.062", "H 2.202 0.440 1.020", "H 0.021 -4.360 -1.476", "H 1.495 -1.990 3.297", "H -1.030 0.432 1.904", "H -1.066 -1.510 -2.874", "H 0.125 -1.801 1.508", "H -0.242 1.738 1.449"], "saddle 2": ["O 1.316 0.038 1.068", "In -0.402 -0.685 0.164", "O -0.242 0.722 -1.617", "O -0.860 -1.948 2.091", "As -2.974 -0.051 0.254", "F -0.695 1.712 1.864", "O 1.732 -2.298 -2.986", "O -0.638 3.044 -0.323", "O 3.490 0.527 -0.335", "O 2.164 0.410 -2.734", "O 0.077 -2.390 -0.920", "O -1.309 0.085 3.739", "H 0.956 0.815 1.538", "H -0.335 1.646 -1.255", "H -0.074 -2.432 2.392", "H -0.655 2.584 0.570", "H -3.896 -0.922 -0.547", "H -3.604 -0.075 1.613", "H 2.080 -0.561 -2.899", "H 0.130 3.634 -0.296", "H 1.233 -2.518 -3.786", "H -3.306 1.322 -0.246", "H -1.050 -1.267 2.804", "H 2.666 0.383 0.226", "H 3.811 1.409 -0.096", "H 1.069 -2.363 -2.235", "H 2.727 0.479 -1.924", "H -1.113 0.777 3.036", "H -0.710 -2.937 -1.066", "H 0.659 0.666 -2.053", "H -2.246 0.195 3.958"], "intermediate 2": ["O 1.707 0.878 0.392", "In -0.211 -0.361 0.147", "O -0.044 0.344 -2.012", "O -1.336 1.404 0.554", "As -0.275 -1.033 2.857", "F -1.930 -1.506 -0.357", "O 0.536 2.984 1.615", "O 3.149 -1.234 1.348", "O -2.988 2.230 -1.375", "O 1.852 -1.443 -2.760", "O 1.152 -1.957 -0.259", "O -2.651 -0.234 -2.612", "H 2.374 0.317 0.858", "H -0.919 0.166 -2.443", "H -0.254 2.469 1.274", "H 4.002 -1.394 0.919", "H 0.038 -2.449 3.265", "H 0.670 -0.296 3.769", "H 1.642 -1.779 -1.838", "H 2.466 -1.653 0.749", "H 1.501 1.665 0.958", "H -1.560 -0.831 3.618", "H -1.959 1.195 1.266", "H -2.341 1.967 -0.656", "H -2.538 2.925 -1.878", "H 0.464 2.952 2.581", "H 1.552 -2.138 -3.364", "H -2.901 0.651 -2.255", "H 0.722 -2.808 -0.088", "H 0.618 -0.241 -2.467", "H -2.540 -0.790 -1.805"], "saddle 3": ["O 1.626 1.032 0.165", "In -0.180 -0.283 -0.215", "O 0.058 0.297 -2.335", "O -1.332 1.148 0.759", "As 0.034 -0.824 3.435", "F -1.875 -1.454 -0.683", "O 0.480 2.669 2.002", "O 3.322 -0.929 0.947", "O -2.821 2.314 -1.194", "O 1.746 -1.752 -2.805", "O 1.111 -1.920 -0.152", "O -2.586 0.070 -2.823", "H 2.369 0.463 0.500", "H -0.844 0.233 -2.754", "H -0.303 2.155 1.659", "H 4.068 -1.075 0.346", "H 0.105 -1.804 4.601", "H -0.776 0.199 4.223", "H 1.585 -2.000 -1.857", "H 2.570 -1.464 0.569", "H 1.402 1.678 0.885", "H -1.213 -1.481 2.853", "H -1.991 0.707 1.319", "H -2.261 1.940 -0.460", "H -2.318 3.071 -1.532", "H 0.627 2.330 2.898", "H 1.412 -2.498 -3.326", "H -2.766 0.909 -2.334", "H 0.651 -2.718 0.150", "H 0.634 -0.411 -2.737", "H -2.533 -0.600 -2.105"], "the products' complex": ["O 1.474 1.999 0.357", "In -0.017 0.269 0.753", "O -1.443 -1.488 0.893", "O -1.629 1.467 0.159", "As -3.465 -1.218 -1.853", "F -0.135 0.765 2.808", "O 0.439 -3.394 0.705", "O 0.354 -0.260 -1.462", "O -1.271 1.647 -2.452", "O 3.098 0.085 -0.851", "O 1.625 -1.046 1.059", "O 1.728 2.638 2.989", "H 2.264 1.589 -0.058", "H -0.904 -2.323 0.812", "H 1.966 -0.939 1.960", "H -0.146 0.398 -2.016", "H -4.594 -2.108 -2.353", "H -4.254 0.071 -2.034", "H 2.741 -0.460 -0.094", "H 1.308 -0.130 -1.641", "H 1.759 2.338 1.245", "H -2.789 -1.123 -3.214", "H -1.594 2.314 0.627", "H -1.511 1.671 -1.475", "H -2.042 1.260 -2.894", "H 0.538 -3.961 1.485", "H 4.010 -0.201 -1.002", "H 2.513 2.291 3.439", "H 1.014 -2.591 0.880", "H -2.076 -1.492 0.141", "H 1.038 1.934 3.088"], "held point 1": ["O 0.321 -0.053 -1.254", "In -0.354 -0.129 0.714", "O 0.164 1.808 1.300", "O 1.524 -1.085 1.624", "As -2.295 -1.523 1.710", "F -2.813 1.946 -0.877", "O -1.714 -2.026 -2.081", "O 2.517 2.512 0.254", "O 1.823 1.806 -2.350", "O 0.432 -1.004 4.267", "O 3.704 0.273 1.115", "O -3.125 0.225 -2.598", "H -0.187 -0.694 -1.779", "H 0.031 1.923 2.253", "H 2.386 -0.597 1.413", "H 1.653 -2.008 1.349", "H -3.217 -1.204 0.536", "H -1.777 -2.801 1.052", "H -2.937 1.229 -1.560", "H -1.908 -2.802 -2.630", "H -1.898 -2.303 -1.166", "H 1.642 2.308 0.693", "H 2.335 2.361 -0.702", "H 1.206 1.096 -1.994", "H 1.244 2.457 -2.773", "H -0.505 -1.051 4.018", "H 0.899 -1.037 3.407", "H 4.218 -0.114 0.390", "H 3.336 1.131 0.752", "H -4.062 -0.017 -2.673", "H -2.643 -0.624 -2.413"], "intermediate 3": ["O -0.874 0.549 -2.008", "In -0.344 -1.094 -0.509", "O -2.057 -0.588 0.597", "O 1.204 0.124 0.275", "As 0.160 -3.039 -2.144", "F 0.292 -2.505 1.509", "O 0.189 2.307 1.430", "O -1.028 2.991 -0.882", "O 2.915 0.704 -1.676", "O -1.535 0.600 2.839", "O 1.199 0.328 -3.743", "O 0.212 -1.242 3.534", "H -0.162 0.561 -2.701", "H -2.592 -1.381 0.752", "H -0.448 -0.500 3.370", "H -0.636 2.813 0.017", "H -0.556 -4.073 -1.279", "H -1.098 -2.748 -2.960", "H -1.952 3.233 -0.716", "H 0.622 1.508 1.011", "H 1.898 0.426 -3.044", "H -0.474 1.902 2.028", "H 2.304 0.472 -0.913", "H 3.638 0.061 -1.626", "H -0.927 1.465 -1.620", "H -1.817 0.138 1.976", "H -2.340 0.736 3.361", "H 1.682 -0.362 0.964", "H 1.186 -0.620 -3.949", "H 1.066 -0.811 3.702", "H 0.274 -1.955 2.403"], "saddle 4": ["O -0.886 -2.213 -0.755", "In -0.287 -0.345 -0.024", "O 1.715 -0.838 -1.168", "O 0.925 -0.468 1.705", "As -0.643 1.943 -1.218", "F -2.074 -0.226 1.200", "O 2.558 1.625 1.637", "O 0.648 -4.223 0.045", "O 2.602 -2.447 0.908", "O -4.223 1.047 0.546", "O 3.102 1.497 -1.026", "O -3.503 2.913 -1.129", "H -1.812 -2.364 -0.510", "H 2.259 -0.006 -1.183", "H 0.375 -0.507 2.502", "H 1.950 0.831 1.726", "H -0.010 1.826 -2.579", "H 0.332 2.890 -0.569", "H -3.854 2.183 -0.513", "H 3.330 1.420 2.184", "H 0.025 -3.488 -0.239", "H 0.188 -4.683 0.763", "H 2.198 -1.454 -0.565", "H 1.973 -3.169 0.669", "H 2.028 -1.780 1.367", "H -4.841 0.395 0.181", "H -3.398 0.531 0.786", "H 2.948 1.613 -0.051", "H 2.534 2.163 -1.445", "H -2.241 2.570 -1.248", "H -3.918 2.765 -1.996"], "intermediate 4": ["O -0.411 1.281 -1.722", "In 0.026 -1.073 -1.324", "O -1.535 -0.792 0.084", "O 1.871 -0.387 -0.324", "As 0.120 -1.562 -3.867", "F 0.480 -2.970 -0.399", "O 0.933 -3.243 2.141", "O 0.235 2.784 0.503", "O 2.626 2.170 -0.667", "O -0.739 0.786 2.028", "O -3.137 0.797 -1.352", "O 1.629 -0.592 2.314", "H -0.177 1.862 -0.959", "H -1.834 -1.649 0.424", "H 1.821 -0.467 0.677", "H -0.151 2.148 1.162", "H -0.491 -2.951 -3.694", "H -1.244 -0.913 -4.087", "H -0.219 3.629 0.634", "H 0.096 -3.475 2.570", "H -2.683 0.159 -0.734", "H 0.721 -3.177 1.168", "H 1.861 2.546 -0.172", "H 3.406 2.369 -0.129", "H -1.395 1.299 -1.745", "H -1.108 0.171 1.317", "H -1.440 0.904 2.685", "H 2.169 0.547 -0.506", "H -3.582 1.438 -0.778", "H 0.780 -0.096 2.380", "H 1.371 -1.544 2.374"]}, "run_times": ["search by a learned potential (OrbMol-v2) plus a model of solvation (31 atoms): 808 s on 32 vCPUs (AMD EPYC).", "convergence of saddles, with the descents to their ends, by B3LYP-D4 in C-PCM water, in PySCF, 10 runs (31 atoms): 797 to 1,355 s each on 16 vCPUs (AMD EPYC, Intel Xeon).", "relaxation of the lowest candidates by B3LYP-D4 in C-PCM water, in PySCF, 8 runs (31 atoms): 419 to 867 s each on 16 vCPUs (AMD EPYC, Intel Xeon).", "search by a learned potential (OrbMol-v2) plus a model of solvation, 5 runs (11 to 31 atoms): 110 to 2,147 s each on 16 vCPUs (AMD EPYC, Intel Xeon).", "vibrations by B3LYP-D4 in C-PCM water, in PySCF, 12 runs (31 atoms): 743 to 1,158 s each on 32 vCPUs (AMD EPYC, Intel Xeon).", "def2-TZVPD single points in PySCF, in four functionals in SMD water, and in ωB97M-V also in C-PCM and a vacuum, 15 runs (31 atoms): 608 to 1,153 s each on 8 vCPUs (AMD EPYC, Intel Xeon).", "relaxation of the lowest candidates by B3LYP-D4 in C-PCM water, in PySCF, 10 runs (2 to 20 atoms): 12 to 297 s each on 4 vCPUs (AMD EPYC, Intel Xeon).", "vibrations by B3LYP-D4 in C-PCM water, in PySCF, 4 runs (2 to 11 atoms): 7 to 252 s each on 4 vCPUs (AMD EPYC).", "vibrations by B3LYP-D4 in C-PCM water, in PySCF (20 atoms): 299 s on 16 vCPUs (Intel Xeon).", "search by a learned potential (OrbMol-v2) plus a model of solvation, 3 runs (2 to 9 atoms): 11 to 129 s each on 4 vCPUs (AMD EPYC).", "def2-TZVPD single points in PySCF, in four functionals in SMD water, and in ωB97M-V also in C-PCM and a vacuum, 5 runs (2 to 20 atoms): 11 to 288 s each on 4 vCPUs (AMD EPYC)."]}